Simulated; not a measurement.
{"formula": "Cs2InPuCl6", "space_group": "P2_1/c", "property": "magnetic ordering temperature, exchange couplings and magnons", "method": {"name": "r²SCAN+U (U = 1 eV on Pu) fit to collinear orders' energies, with a classical Monte Carlo", "program": "The DFT code and UppASD 6.0.2", "known_error": "Our tests had too few crystals with such spins to give its error."}, "notes": ["These values belong to the calculated collinear order, which may well not be the real one, and another order would have others.", "The couplings are from the energies of collinear orders, with the relaxed crystal held. 13 runs were made, in cells of up to 40 atoms. The k-meshes have 8 to 18 points.", "The Curie–Weiss temperature is much rougher than an ordering temperature, and can have the wrong sign where couplings compete.", "With the same couplings, quantum spins S would have mean-field and Curie–Weiss temperatures (S + 1)/S times as large as these classical ones.", "With a U the couplings and magnons may still be too strong. Classical spins order too low, which can hide that in the temperature.", "The remaining notes are on the crystal's structure and ground state.", "With spin–orbit coupling a gap in r²SCAN+U is usually too narrow, so it needn't be nearer the real one than the gap without.", "r²SCAN+U can choose the wrong magnetic order, or give one to a crystal that really has none."], "caution": "Some of these results are doubtful; see the notes after them.", "values": {"curie_temperature_K": null}, "structure": {"cell": {"a": 7.795, "b": 8.288, "c": 13.67, "beta": 123.86}, "sites": [["Cs", "4e", 0.2292, 0.0643, 0.7508], ["In", "2a", 0, 0, 0], ["Pu", "2d", 0.5, 0, 0.5], ["Cl", "4e", 0.1729, 0.1823, 0.4612], ["Cl", "4e", 0.2801, 0.723, 0.459], ["Cl", "4e", 0.3444, 0.0209, 0.2662]], "relaxed_in": "r²SCAN+U (U = 1 eV on Pu)", "starting_structure": "a calculated one from the Alexandria database"}, "ground_state": {"method": "r²SCAN+U", "program": "dft", "energy_above_hull_meV_per_atom": 12, "magnetic_order": "ferromagnetic", "kind_of_order_is_decided_in_this_method": false}, "notes_on_the_results": {"notes": ["The fit is too poor for any of the figures below to be given as a value. Such a misfit comes from couplings of more than two spins, from orbitals that are filled differently in different orders, or from longer couplings than could be fitted.", "They are fitted to E = −Σ J e·e over pairs of unit vectors, so a positive J favours parallel spins. There are 4 couplings, out to 8.3 Å, which take in those of longer bonds. Of the couplings, 3 are too small to tell from none, and taken as none. The fit misses the energies by 0.06 meV per spin, where those energies span 0.24 meV per spin. The spins are Pu 5.0 μB, by the orders' net moments. Spin–orbit coupling is left out, and the functional describes the f moments of Pu badly, so what follows may be far from the truth.", "The chief couplings in meV, each with the first atom's number of such neighbours: Pu–Pu −0.04 (4 at 8.08 Å).", "All of one atom's couplings add up to: Pu −0.15 meV.", "Cooled in UppASD, the model ends in a spiral or canted state, 0.15 meV per spin below this order. In that state the Pu–Pu pairs at 8.08 Å that are parallel in this order have a mean cosine of −1.00.", "In a classical Monte Carlo (UppASD) the cooled state orders at 0.24 K, against 0.56 K in mean field. That state isn't the collinear order that was calculated. In one direction its order has next to no stiffness, since its layers or chains are hardly coupled or since couplings cancel, and a lone layer or chain of such spins never quite orders. So the Monte Carlo's figure is only an estimate: the temperature at which the order spreads across the finite sample that was simulated, or across one of its layers. Whether and where the real crystal orders would depend on its anisotropy and on quantum fluctuations, which are left out. The Curie–Weiss temperature is −0.56 K for these classical spins.", "The remaining notes are on the crystal's structure and ground state.", "The ground state's moments on plutonium are the spins alone, without the orbital moments that spin–orbit coupling brings. The real moments on plutonium, and their order, may be quite different, or they may vanish.", "The magnetic order is undecided, since the lowest states are too close to rank with confidence. The spins lie 7.8 Å or more apart and hardly couple, so they would be paramagnetic at all but the lowest temperatures.", "The gap depends on the order: in r²SCAN+U and on the same k-points, another state, with opposed spins and no net moment, has a gap that is 0.10 eV wider."]}, "run_times": {"this_property": ["r²SCAN+U single point, 13 runs (spin-polarised): from 44 s (20 atoms, 18 k-points) to 2.5 min (40 atoms, 8 k-points) on 16 vCPUs (Intel Xeon), summing to 20 min.", "UppASD, classical Heisenberg Monte Carlo temperature scan with the model's ground state (2 spins and 4 couplings per cell, supercells of some thousands of spins): 1.9 min on 16 vCPUs (Intel Xeon).", "Together these used 6.0 vCPU-hours."]}}